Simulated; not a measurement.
{"formula": "ScCrPd6", "space_group": "P4/mmm", "property": "surface energy and work function", "of": {"face": "(1 1 2)", "termination": "ScCrPd6, with ScCrPd6 at 2.27 Å beneath it as cut"}, "method": {"name": "r²SCAN on a slab", "program": "dft", "known_error": "In our r²SCAN tests on four faces of Fe and Ni, work functions were 0.25 to 1.0 eV too low, and Fe's mean surface energy matched measurement; other magnets' are untested."}, "notes": ["The slab was started in the crystal's magnetic order, and no other was tried at the face.", "The surface stress is rough: in our test on one face of a metal, it went from 0.8 to 1.9 N/m with the mesh and the thickness.", "The moments are sizes, for each element's outermost atoms, however deep those lie. Each is within a sphere whose radius is about 0.4 of its atom's shortest bond, so a change in that bond at the face changes the value by that alone.", "The slab is bare and stoichiometric. A learned potential (PET-OMat) chose its cut and starting positions, from which r²SCAN relaxed it. A reconstruction may have been missed, and no other thickness was tried.", "The remaining notes are on the crystal's structure and ground state.", "r²SCAN puts the magnetic metals Cr, Fe and Co too low in energy beside many of their compounds, so one that has been made can seem unstable, most of all where that element is among its competing phases.", "r²SCAN can give a metal moments that are too large, or that the real one lacks, and can choose the wrong order."], "values": {"surface_energy_J_per_m2": 1.56, "work_function_eV": 4.61, "tensile_surface_stress_averaged_over_directions_N_per_m": 1.6, "outer_atoms_move_out_from_slab_middle_A": {"Pd": -0.02, "Sc": -0.09, "Cr": -0.09}, "moment_within_spheres_of_topmost_atoms_μB": {"Cr": 3.7}, "their_moment_within_spheres_in_the_crystal_μB": {"Cr": 3.48}}, "structure": {"cell": {"a": 3.929, "c": 7.911}, "sites": [["Sc", "1a", 0, 0, 0], ["Cr", "1b", 0, 0, 0.5], ["Pd", "1c", 0.5, 0.5, 0], ["Pd", "1d", 0.5, 0.5, 0.5], ["Pd", "4i", 0, 0.5, 0.254]], "relaxed_in": "r²SCAN", "starting_structure": "a calculated one from the Alexandria database", "slab": {"atoms": 80, "thickness_A": 11.4, "surface_cell": {"a": 5.56, "b": 19.33, "gamma": 90.0}}}, "ground_state": {"method": "r²SCAN", "program": "dft", "energy_above_hull_meV_per_atom": 14, "magnetic_order": "antiferromagnetic"}, "notes_on_the_results": {"notes": ["The cut breaks 22.3 Pd–Pd (2.77 to 2.81 Å), 11.2 Cr–Pd (2.77 to 2.78 Å) and 11.2 Sc–Pd (2.78 to 2.81 Å) bonds per nm², for the two new faces together."]}, "run_times": {"this_property": ["The learned potential PET-OMat, first guess at the structure, which DFT may not use (16 atoms): 7 s on 4 vCPUs (Intel Xeon).", "The learned potential PET-OMat, screening and relaxations of candidate slabs, 3 runs (at most 96 atoms): from 23 s (1 face) to 2.1 min (12 faces) on 16 vCPUs, summing to 3.0 min.", "r²SCAN relaxation in a fixed cell, 3 runs (spin-polarised, cell with vacuum, 4 steps): from 1.8 min (32 atoms, 49 k-points) to 6.8 min (80 atoms, 14 k-points) on 16 vCPUs (Intel Xeon), summing to 12 min.", "r²SCAN single point, 6 runs (spin-polarised): from 58 s (16 atoms, 833 k-points) to 9.7 min (16 atoms, 870 k-points) on 16 vCPUs, summing to 25 min.", "Together these used 11 vCPU-hours.", "These runs were for 3 cuts of its faces together."]}}